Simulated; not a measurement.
{"formula": "CaPt2", "space_group": "P6_3/mmc", "property": "dilute substitutional solute", "of": {"solute": "Cr"}, "method": {"name": "r²SCAN supercell, relaxed in a fixed cell and corrected for its strain", "program": "dft", "known_error": "In pure non-magnetic metals, plain r²SCAN missed 22 measured heats of solution by 0.13 eV on average and up to 0.5, 32 changes of volume by 0.6 Å³ and up to 3.8, with transition metals' the worst, and 18 bindings with a vacancy by 0.07 eV and up to 0.2, and all three heats at saturation were 0.3 to 0.7 eV too high; no compound was checked."}, "notes": ["One atom of Cr took the place of one of Pt or Ca in a supercell of 48 atoms that repeats every 10.4 Å, and the atoms were relaxed in the fixed cell. Each of three unlike sites was calculated.", "An element's sites are numbered in the order in which the structure lists them.", "The values leave out spin–orbit coupling.", "The remaining notes are on the crystal's structure and ground state.", "A real form can lie above another if it is made at high pressure or temperature. DFT can also misrank two forms, as r²SCAN puts rutile above anatase, and hcp Co above bcc."], "values": {"replaces": "Pt", "site": ["Pt", "2a", 0, 0, 0], "heat_of_solution_from_its_element_eV": -0.05, "chemical_potential_of_the_replaced_atom_for_that_heat_from_its_element_eV": -0.75, "heat_of_solution_at_saturation_eV": 0.15, "change_of_volume_Å3_per_solute_atom": 0.0, "solute_moment_μB": 3.3}, "structure": {"cell": {"a": 5.396, "c": 8.921}, "sites": [["Ca", "4f", "1/3", "2/3", 0.0651], ["Pt", "2a", 0, 0, 0], ["Pt", "6h", 0.8312, 0.6624, 0.25]], "relaxed_in": "r²SCAN", "starting_structure": "a calculated one from the Materials Project"}, "ground_state": {"method": "r²SCAN", "program": "dft", "energy_above_hull_meV_per_atom": 62, "magnetic_order": "none"}, "notes_on_the_results": {"notes": ["Its heat of solution on Pt1 is −0.05 eV, counted from antiferromagnetic bcc Cr (space group Im-3m), so dissolving it gives off heat. That is for the growth of the host that favours the solute most, with a chemical potential, counted from the element at 0 K, of −0.75 eV for Pt, in equilibrium with solid Ca₂Pt₃ from Alexandria. The heat would be 0.21 eV on Pt2 and 0.51 eV on Ca, in the growth that favours each. So those differences needn't be site preferences. The Cr prefers the site of Pt1 to that of Ca by 1.24 eV where the host is grown poorest in Pt, and the site of Pt1 to that of Ca by 0.23 eV where it is poorest in Ca. At saturation the heat on Pt1 is 0.15 eV, with chemical potentials, counted from the elements at 0 K, of −0.21 eV for Cr and −0.75 eV for Pt, in equilibrium with solid Ca₂Pt₃ from Alexandria and solid CrPt from the Materials Project. That heat depends on how stable solid Ca₂Pt₃ really is, for which only a predicted structure was used. The higher the heat at saturation, the less dissolves. r²SCAN puts the magnetic metal Cr too low in energy beside many of its compounds, so a heat that is counted from it may be some tenths of an eV too high, above all where the solute loses its moment.", "With the Cr on Pt1, relaxing moves the nearest atoms: 6 Pt by 0.09 Å inwards; 6 Ca by 0.07 Å outwards. The Cr stays on the site, and as nearest neighbours has 6 Pt at 2.64 Å and 6 Ca at 3.23 Å. By the cell's stress and the host's bulk modulus, each atom of Cr would hardly change the crystal's volume, by 0.0 Å³. The Cr has a moment of 3.27 μB. A real solute's may fluctuate or be screened, which this calculation can't show, and its size and heat depend on it. The cell has a net moment of 3.54 μB, along the solute's.", "On Pt2 the Cr would change the volume by +0.1 Å³, has a moment of 3.14 μB, and has 6 Pt at 2.61 to 2.66 Å and 4 Ca at 3.22 Å. On Ca it would change the volume by −5.9 Å³, has a moment of 4.09 μB, and has 12 Pt at 3.01 to 3.25 Å and 4 Ca at 3.18 to 3.34 Å.", "No site between the atoms was calculated. Each cell was relaxed again after the Cr had been pushed 0.3 Å off its place, so that no symmetry could hold it. That gained no more than 0.02 eV. A lower form may still have been missed. Zero-point motion and the entropy of vibrations are left out.", "The remaining notes are on the crystal's structure and ground state.", "The crystal lies 62 meV per atom above another structure of this formula, one from the Materials Project in space group Fd-3m."]}, "run_times": {"this_property": ["Choice of a supercell: 2 s on 16 vCPUs (AMD EPYC).", "r²SCAN single point, 3 runs (12 atoms, 756 k-points): 55 s to 1.8 min each on 4 vCPUs (Intel Xeon), summing to 3.6 min.", "r²SCAN single point, 6 runs (48 atoms, spin-polarised): from 31 s (3×3×3 k-mesh) to 8.5 min (189 k-points) on 16 vCPUs, summing to 24 min.", "r²SCAN relaxation in a fixed cell, 12 runs (48 atoms, 3×3×3 k-mesh): from 19 s (3 steps) to 4.2 min (spin-polarised, 5 steps) on 16 vCPUs, summing to 25 min.", "Together these used 13 vCPU-hours.", "Its runs, timed or not, include those on the perfect crystal, but not any shared ones behind its elements' energies and its competing phases."]}}